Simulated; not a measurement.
{"step": "Ni(iPr-amd)* + H* → Ni* + HiPr-amd*", "abbreviations": {"HiPr-amd": "N,N'-diisopropylacetamidine, C8H18N2", "iPr-amd": "N,N'-diisopropylacetamidinate, C8H17N2"}, "face": "NiSi₂(111)", "about": "Part of a network of reactions for the thermal atomic layer deposition of NiSi2 on itself. The slab was cut from the crystal at rev-vdW-DF2's lattice (a = 5.437 Å), and is 10.9 Å thick, with its lowest 50% of atoms held and Si outermost. In rev-vdW-DF2 it had the lowest surface energy of 18 endings of 9 low-index faces that aren't polar, each in its smallest cell, at chemical potentials midway between those of the film's equilibria with its two neighbouring solids. In rev-vdW-DF2's tests of this slab with Cl, CO and an adatom, a finer k-mesh than the energies' moved an energy of adsorption by up to 0.02 eV (2.5%), a wider cell (where the site was the same) by 0.009 eV (1.1%), and more held layers by 0.01 eV (1.2%), where the percentages are of those energies' mean size.", "method": "Plane-wave PAW DFT in our DFT code. rev-vdW-DF2 made the structures and vibrations, from starts that learned potentials proposed, and r²SCAN+rVV10, optB88-vdW and RPBE are single points on those structures. optB88-vdW is close kin to rev-vdW-DF2, so their agreement shows little, and RPBE has no dispersion, so it binds large fragments too weakly. A star marks what is adsorbed. Each fragment is alone in its cell on a clean face, where a film that grows is crowded and rough. Energies are electronic, with no zero-point energy unless they say so. The slab is Ni48Si96, with its lowest 72 atoms held, in a cell of 1.54 nm² by 30 Å, with a dipole correction. Its k-mesh is 2×2 shifted for structures and 2×2 shifted for energies, which are extrapolated from a Gaussian smearing of 0.2 eV. Each energy had a search for lower electronic states. rev-vdW-DF2's also tested for a magnet, and the other methods have spin only where it found one. Wavenumbers are with the slab held still, so by the reduced mass the stretch of a bond to one of its atoms is too low, by up to about half where that atom is much the lighter. Reactants and products are each at their lowest found, and apart, from runs that aren't among those timed here. Atoms count as bonded within 1.22 times the sum of their covalent radii plus 0.1 Å, and hollows of different stacking aren't told apart.", "search": "The learned potential PET-MAD began 32 scans, and refined the lowest, which it also tried at 24 other places. Another learned potential climbed from 32 copies of the lowest tops. DFT tried 3 of the lowest paths, and a lower one may exist. Moves between sites and conformers are taken to be faster than the step. One calculator jumped between all these structures, which is the likely cause of any warning on its trajectory's energy.", "known_errors": ["Against 15 barriers of small molecules on Ru, Rh, Ir and NiAl, derived from measurements (three are those of functionals that match molecular beams, one of them RPBE), the mean absolute error was 0.41 eV (46% of the mean size) in rev-vdW-DF2, 0.50 (55%) in r²SCAN+rVV10, 0.35 (39%) in optB88-vdW and 0.16 (18%) in RPBE. On average rev-vdW-DF2 put the 7 from the gas 0.56 eV (77%) too low, the 5 splittings on the surface 0.29 eV (31%) too low and the 3 recombinations 0.28 eV (22%) too high. In rev-vdW-DF2, 29 differences between them of over 0.2 eV (0.87 on average) were 58% off, and 86% had the right sign. So rev-vdW-DF2 missed our pass mark (0.2 eV and 25%, with differences under 50% off and 85% right in sign). RPBE met it. Trends between faces are barely tested. No measured case had a halogen, a precursor or a large ligand, or was on Mo or a silicide.", "In all 26 whole reactions that were checked against tabulated enthalpies (of metal halides, carbonyls and RuO₄), all four methods put the way from the gaseous precursor to the film too far uphill, by a mean 1.6 to 1.9 eV a molecule (47% to 57% of the mean size). Their spread doesn't show this error, and how it's shared among the steps is unknown.", "A random 162 steps were searched again on PET-MAD alone, about three times as hard and from another seed. In rev-vdW-DF2 its top was over 0.1 eV lower (about 14% of a typical barrier) in 24, and that much higher in 11. Only 10 of the lower ones were converged saddles that lead to the products, and those were at most 0.5 eV lower.", "As a test of the program alone, VASP made r²SCAN+rVV10 single points on the same structures for 1099 steps of smaller fragments without spin. Its barriers differed from our DFT code's by a mean 0.004 eV (0.6% of their mean size), and by at most 0.03."], "outcome": "The top is a saddle that was converged on DFT's forces, with a negative curvature along its mode. DFT relaxations from its two sides gave the structures before and after it. Those could stop at 0.05 eV/Å, so either may be a shelf and no true minimum.", "top_above_the_reactants_eV": {"rev-vdW-DF2": 1.63, "r²SCAN+rVV10": 1.76, "optB88-vdW": 1.68, "RPBE": 1.74, "range": "0.13 eV, 8% of their mean size (0.13 eV without RPBE)"}, "reaction_energy_eV": {"rev-vdW-DF2": 0.68, "r²SCAN+rVV10": 0.83, "optB88-vdW": 0.73, "RPBE": 0.58, "range": "0.25 eV, 35% of their mean size (0.15 eV without RPBE)", "signs": "agree"}, "rates": {"about": "By transition-state theory, at kT/h over the highest in free energy of the top and the two sides, with no tunnelling, diffusion or count of equivalent paths. Where two fragments meet, a constant is per site, and is to be multiplied by both coverages. The adsorbate's atoms vibrate harmonically on a rigid slab, with imaginary modes and those under 50 cm⁻¹ raised to that, which understates the entropy of what is loosely bound.", "°C": [200, 300, 400], "forward": {"rev-vdW-DF2_zero_point_change_to_the_top_eV": -0.11, "rev-vdW-DF2_prefactor_over_the_top_at_300_°C_per_s": "5.3e+12", "log10_rate_constant_per_s": {"rev-vdW-DF2": [-3.6, -0.7, 1.4], "r²SCAN+rVV10": [-4.9, -1.8, 0.4], "optB88-vdW": [-4.1, -1.1, 1.0], "RPBE": [-4.7, -1.6, 0.6], "range": [1.3, 1.1, 1.0], "range_without_RPBE": [1.3, 1.1, 1.0]}}, "backward": {"rev-vdW-DF2_zero_point_change_to_the_top_eV": -0.22, "rev-vdW-DF2_prefactor_over_the_top_at_300_°C_per_s": "2.7e+12", "log10_rate_constant_per_s": {"rev-vdW-DF2": [4.6, 6.0, 7.0], "r²SCAN+rVV10": [4.8, 6.2, 7.2], "optB88-vdW": [4.7, 6.1, 7.1], "RPBE": [2.4, 4.2, 5.5], "range": [2.4, 2.0, 1.7], "range_without_RPBE": [0.2, 0.2, 0.2]}}}, "in_rev-vdW-DF2": {"apart": {"Ni(iPr-amd)*": "Ni to 3 Ni and 4 Si; N to 1 Si", "H*": "H to 1 Si", "Ni*": "Ni to 3 Ni and 4 Si", "HiPr-amd*": "N to 1 Si"}, "along_the_path": {"before": {"eV_against_the_top_on_the_structures_mesh": -0.31, "parting_Ni1–N7_Å": 2.12, "forming_N18–H29_Å": 2.45, "bonded": "Ni to 3 Ni and 4 Si; N to 1 Si; H to 1 Si"}, "top": {"eV_against_the_top_on_the_structures_mesh": 0.0, "parting_Ni1–N7_Å": 2.13, "forming_N18–H29_Å": 1.45, "bonded": "Ni to 3 Ni and 4 Si; N to 1 Si; H to 1 Si"}, "after": {"eV_against_the_top_on_the_structures_mesh": -0.94, "parting_Ni1–N7_Å": 3.23, "forming_N18–H29_Å": 1.03, "bonded": "Ni to 3 Ni and 4 Si; N to 1 Si"}}, "at_the_top": {"bonds_to_the_slab_Å": {"Ni1–Si(s)": [2.26, 2.28, 2.31, 2.34], "Ni1–Ni(s)": [2.55, 2.63, 2.67], "N7–Si(s)": [1.88], "H29–Si(s)": [1.68]}, "own_bonds_Å": {"C2–C6": 1.51, "Ni1–N7": 2.13, "C6–N7": 1.42, "N7–C8": 1.52, "C8–C10": 1.53, "C8–C14": 1.52, "C6–N18": 1.3, "N18–C19": 1.48, "C19–C21": 1.53, "C19–C25": 1.53}, "bader_charge_e": -0.82, "bader_charges_e": {"Ni1": -0.14, "C2": 0.01, "C6": 0.96, "N7": -1.31, "C8": 0.28, "C10": 0.02, "C14": 0.02, "N18": -1.07, "C19": 0.34, "C21": 0.03, "C25": 0.01}, "work_function_eV": {"clean": 4.74, "with_it": 3.75}, "d_band_centre_of_the_bonded_atoms_when_clean_eV": -2.66, "largest_move_of_a_slab_atom_Å": 0.18, "wavenumbers_cm-1": "969i 37 59 66 83 108 114 119 153 158 178 193 197 208 215 225 232 234 258 284 300 332 365 392 425 463 509 530 595 660 776 784 801 861 891 900 904 926 927 956 987 1003 1072 1094 1106 1116 1129 1145 1157 1207 1275 1296 1328 1343 1346 1352 1365 1368 1375 1411 1424 1426 1433 1433 1440 1441 1446 1453 1459 1553 2864 2923 2937 2939 2940 2942 2942 2999 3002 3008 3010 3014 3017 3021 3025 3026 3069", "structure_Å": "Ni1 0.00 0.00 0.64; C2 1.01 0.11 3.86; H3 -0.04 0.27 3.59; H4 1.47 1.09 4.00; H5 1.04 -0.42 4.83; C6 1.73 -0.67 2.78; N7 0.91 -1.44 1.91; C8 0.12 -2.54 2.60; H9 -0.23 -3.15 1.75; C10 1.05 -3.41 3.44; H11 0.52 -4.31 3.76; H12 1.93 -3.72 2.85; H13 1.40 -2.88 4.34; C14 -1.13 -2.11 3.35; H15 -0.91 -1.70 4.35; H16 -1.70 -1.37 2.78; H17 -1.77 -2.99 3.49; N18 3.03 -0.70 2.68; C19 3.86 0.02 3.67; H20 3.36 -0.03 4.65; C21 5.19 -0.73 3.77; H22 5.03 -1.78 4.06; H23 5.84 -0.25 4.52; H24 5.72 -0.72 2.80; C25 4.08 1.49 3.30; H26 3.13 2.02 3.08; H27 4.72 1.58 2.40; H28 4.58 2.02 4.12; H29 3.75 -0.47 1.44; Si(s) 0.03 -0.04 -1.63; Ni(s) -1.07 1.88 -0.73; Ni(s) -1.05 -1.96 -0.77; Ni(s) 2.21 -0.02 -0.86; Si(s) -2.21 -0.04 0.08; Si(s) 1.17 1.90 0.06; Si(s) 1.24 -1.91 0.12; Si(s) 4.45 -0.06 -0.03"}}, "notes": ["Whatever has over nine atoms other than H is in a wider cell than the rest. Each energy is taken against its own cell's clean slab."], "run_times": ["a search for a fragment's poses with the learned potential PET-MAD (172 atoms): 1,687 s on 16 vCPUs (AMD EPYC).", "a search for a step's saddles with the learned potential PET-MAD (173 atoms): 4,237 s on 16 vCPUs (AMD EPYC).", "rev-vdW-DF2 search for a saddle and its ends in our DFT code, with the learned potential PET-MAD choosing the steps, 2 runs (173 atoms): 1,169 to 2,860 s each on 16 vCPUs (AMD EPYC).", "rev-vdW-DF2 relaxation of a slab in our DFT code (144 atoms): 56 s on 16 vCPUs (AMD EPYC).", "rev-vdW-DF2 single point on a slab in our DFT code, with a search for lower electronic states, 3 runs (144 to 173 atoms): 43 to 2,110 s each on 16 vCPUs (AMD EPYC, Intel Xeon).", "r²SCAN+rVV10 single point on a slab in our DFT code, with a search for lower electronic states, 2 runs (144 to 173 atoms): 229 to 299 s each on 16 vCPUs (AMD EPYC).", "optB88-vdW single point on a slab in our DFT code, with a search for lower electronic states, 2 runs (144 to 173 atoms): 49 to 74 s each on 16 vCPUs (AMD EPYC).", "RPBE single point on a slab in our DFT code, with a search for lower electronic states, 2 runs (144 to 173 atoms): 35 to 52 s each on 16 vCPUs (AMD EPYC).", "searches for saddles and their ends with a learned potential, and not DFT (173 atoms): 37 s on one shared H100.", "rev-vdW-DF2 force constants of an adsorbate by finite differences in our DFT code, 5 runs (173 atoms): 1,085 to 2,922 s each on 16 vCPUs (AMD EPYC, Intel Xeon)."]}